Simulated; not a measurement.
{"subject": "GaSb with Te on 3.12% of the Sb sites (5.5×10²⁰ cm⁻³)", "series": ["Dopants on 3.12% of the Sb sites of GaSb (5.5×10²⁰ cm⁻³)", "Te on Sb in GaSb"], "host": {"name": "GaSb", "space_group": "F-43m", "conventional_vectors_ang": {"a": [0.0, 0.0, -6.105], "b": [0.0, 6.105, 0.0], "c": [6.105, 0.0, 0.0]}, "about": "Its lattice was relaxed beforehand in our DFT code, with r²SCAN+rVV10.", "conduction_edge_at": "Γ", "valence_edge_at": "Γ"}, "cell": {"about": "One neutral dopant in a periodic cell with the undoped lattice, so the dopants form an ordered array, all of them substitutional, with no pairs, clusters or compensating defects. It doesn't show whether so much can be dissolved, or how much of it would be active in a real sample. In particular, one neutral dopant can't form a negative DX centre by taking another's electron.", "formula": "Ga32Sb31Te", "nearest_dopants_apart_ang": 12.2, "vectors_ang": [[12.209, 0.0, 0.0], [0.0, 12.209, 0.0], [0.0, 0.0, 12.209]]}, "structure": {"method": "r²SCAN in VASP 6.6.1 (our patched build), on a k-mesh of 3×3×3, through Γ, with our own optimiser. PBEsol first relaxed 6 starts with no symmetry in a cell of 64 atoms: the dopant on its site, with its neighbours moved out or in, with a bond broken in either of two ways, and shaken. r²SCAN then relaxed the lowest few there, each with the symmetry that it nearly had, and the best once more with no symmetry and a bond stretched. A form with less symmetry is taken only if it's lower by about 0.03 eV. In r²SCAN, a dopant whose valence differs from the replaced atom's began with a moment, and unless one is given lost it, or was lower without it. A hybrid's own relaxation, which wasn't run, might trap a carrier that this leaves free.", "site": "Sb site, beside 4 Ga", "point_group": "-43m", "keeps_the_site's_symmetry": true, "dopant's_move_ang": 0.0, "bonds_ang": ["Ga 2.739", "Ga 2.739", "Ga 2.739", "Ga 2.739"], "the_replaced_atom's_bonds_ang": ["Ga 2.643", "Ga 2.643", "Ga 2.643", "Ga 2.643"], "atoms_near_the_dopant_ang": ["Te 0.000 0.000 0.000", "Ga -1.582 1.582 1.582", "Ga -1.582 -1.582 -1.582", "Ga 1.582 1.582 -1.582", "Ga 1.582 -1.582 1.582"]}, "lattice_strain": {"method": "r²SCAN in VASP 6.6.1 (our patched build): the doped cell's stress, less the undoped cell's and corrected for the plane waves' cutoff and the forces left on its atoms, over the host's stiffness. This is the strain that would free the cell, to first order, averaged over the dopant's orientations. It includes the free carriers' own effect. The bands below are at the undoped lattice, and the gap's further change is the undoped host's under this strain, in r²SCAN.", "known_error": "Against measured lattices, for 17 dopants in Si, Ge, diamond, GaAs, GaSb and two oxides, the median error in the strain over the dopants' density was 0.25 Å³, or 9%, with every sign right, which passed our check. In those oxides, Nb's in SrTiO₃ was 1% too large, and Sn's in In₂O₃ 37% too small. It has no layered host. ", "mean_linear_strain_percent": 0.214, "linear_strain_over_the_dopants'_density_ang3": 3.9, "gap's_further_change_eV": -0.049}, "bands": {"method": "Each method is a self-consistent run in VASP 6.6.1 (our patched build) on the structure above, with a Gaussian smearing of 0.08 eV and no spin–orbit coupling. Our own script unfolds its orbitals by projecting them on the host's Bloch states. A doped cell's band edge is where most of the weight of the host's edge state has gone, so the dopant's own states may lie in the gap beyond it. Where the dopant splits degenerate states, an edge or valley is the mean of those that fold onto one k-point of the cell. Changes are from the same cell with no dopant, and an edge's own shift is against the mean potential at the cores of the host's atoms beyond the dopant's neighbours. A share on an atom is that of the weight within all the atoms' spheres. Carriers count as free where over half of their orbital (or 35%, if that gives a whole number of them) lies on the host's few states nearest the edge, or nearly all on its nearest dozen, and the edge itself holds some. Two filled orbitals that share one such state evenly count as one. The plane waves reach 430 eV, with the PAW files Ga_d_GW, Sb_GW and Te_GW. The undoped host's Fermi surface for that many carriers comes from fine k-meshes of its primitive cell, in the same method, at 0 K, and gives the rigid bands' values. The unfolded band's shift and slope at 4 pairs of k-points then give the values with the dopant, and those with the same carriers in a uniform background in its place. Those points lie away from the array's Bragg planes, on HSE06's surface for the nearest of 0.5, 1, 2 or 3 carriers in the cell. An ordered array also slows an orbital just by mixing in the host's states that it folds nearby, as a random alloy wouldn't. So the slope is divided by that which the same mixture of up to 14 of the nearest would have in the rigid bands. The Fermi level and the edges keep the array's repulsion between those states, except among nearly level ones, whose mean is taken. The optical mass is ne²/ε₀ωp², with ωp unscreened, so a measured plasma edge lies lower by about √ε∞. It has no enhancement by phonons. None of these functionals has the carriers' dynamical screening, which narrows a real doped crystal's gap, and only the hybrid has part of their exchange. The absorption edge is the lowest vertical transition that the carriers don't block, whether or not it's allowed, with no excitons or band tails. The band that holds no carriers is taken to shift as its edge does. The array folds host states near the conduction edge onto each other, and the dopant's self-consistent potential mixes them. The scattering potential is the root-mean-square matrix element between those that first become nearly level, about 0.14 eV from the edge and 0.89 Å⁻¹ apart, times the cell's volume. Where a second band is nearly level at the same wavevector, the mean includes the element with it too, which may be zero by symmetry. In the Born approximation the rate of scattering between them goes as its square. It isn't a mobility, and says nothing of scattering between other states. It's left out where the dopant mixes them strongly with further levels.", "known_error": "The masses missed our check against measured plasma energies: for 10 pairs of host and dopant, HSE06's median error was 32%, and the meta-GGAs' 19 to 34%. In HSE06, Mo in In₂O₃ got no mass, and counts as a miss. P in Ge was within 1%, Sn in In₂O₃ about 10% too light, C in GaAs 45% too heavy, and Nb in SrTiO₃ 65% too light. Two labs' masses for Al in ZnO themselves differ by a factor of 1.8. The rise of the absorption edge, or of the Fermi level over the valence edge, missed our check: for 10 donors in oxides and GaN, HSE06's was always above the measured one, by a median of 0.24 eV, or 82%, and the meta-GGAs' by 0.23 to 0.29 eV. It had the right order in 39 of the 41 pairs of one lab's samples that differ by over 0.05 eV. The gap's narrowing by carriers missed our check: for Si in β-Ga₂O₃ and Zn in GaAs, HSE06 gave only about 12% of that inferred from measurements, and the meta-GGAs about 5%. In our tests on F in ZnO and Al in Si, a cutoff of 620 eV with finer grids moved the meta-GGAs' change of gap, Fermi level and mass by at most 1%. For Al in 54 atoms of Si, a finer k-mesh moved HSE06's by 3%, 1% and under 1%. The array's shape matters. For 147 dopants in two shapes of cell, scaled to one concentration, r²SCAN's change of gap differed by a median of 0.012 eV (28% of it), and for one in ten by over 0.04 eV, or more than its own size. Between two shapes of cell, for 120 donors and acceptors in r²SCAN, the dopant's effect on the Fermi level differed by a median of 0.006 eV (2% of its depth), and for one in ten by over 0.04 eV (9%). Its effect on the mass differed by under 4% of the mass for nine in ten. ", "r²SCAN, a meta-GGA": {"k_mesh": "5×5×5, through Γ", "spin": "It was run without spin.", "outcome": "Each dopant gives 1 free electron to the host's conduction band, or 5.5×10²⁰ cm⁻³.", "gap_change_eV": -0.004, "conduction_edge": {"shift_eV": -0.071, "weight_kept_percent": 99, "on_the_dopant_percent": 2.8, "split_between": [{"shift_eV": -0.101, "weight_percent": 83}, {"shift_eV": 0.084, "weight_percent": 16}]}, "valence_edge": {"shift_eV": -0.066, "weight_kept_percent": 99, "on_the_dopant_percent": 1.8}, "next_valleys": [{"band": "conduction", "at": "L", "from_the_edge_when_undoped_eV": 0.194, "change_eV": 0.009}, {"band": "conduction", "at": "0.81 of the way from Γ to X", "from_the_edge_when_undoped_eV": 0.557, "change_eV": 0.022}], "free_electrons": {"with_the_dopant": {"fermi_level_above_the_conduction_edge_eV": 0.534, "fermi_level_above_the_valence_edge_eV": 1.036, "absorption_edge's_rise_eV": 0.552, "optical_mass_in_electron_masses": 0.173, "unscreened_plasma_energy_eV": 2.09}, "undoped_in_a_uniform_background": {"gap_change_eV": 0.0, "fermi_level_above_the_conduction_edge_eV": 0.539, "absorption_edge's_rise_eV": 0.561, "optical_mass_in_electron_masses": 0.169, "unscreened_plasma_energy_eV": 2.12}, "undoped_with_rigid_bands": {"fermi_level_above_the_conduction_edge_eV": 0.544, "absorption_edge's_rise_eV": 0.566, "optical_mass_in_electron_masses": 0.169, "unscreened_plasma_energy_eV": 2.12}, "rigid_bands'_change_with_spin_orbit_coupling": {"fermi_level's_depth_eV": -0.003, "optical_mass_percent": 1}}, "band_at_the_fermi_surface": {"slope_over_the_undoped_band's": 0.98, "at_each_pair_of_k_points": [0.97, 0.97, 0.98, 0.98], "with_only_the_seven_nearest_put_down_to_the_array": 0.97, "with_the_array's_own_slowing": 0.95, "weight_kept_percent": 93, "on_the_dopant_percent": 3.4, "mostly_in_its_shell": "s", "on_the_replaced_atom_when_undoped_percent": 1.6}, "scattering_potential_for_electrons_eV_ang3": 61.0}, "TASK, a meta-GGA made for band gaps": {"k_mesh": "5×5×5, through Γ", "spin": "It was run without spin.", "outcome": "Each dopant gives 1 free electron to the host's conduction band, or 5.5×10²⁰ cm⁻³.", "gap_change_eV": -0.002, "conduction_edge": {"shift_eV": -0.072, "weight_kept_percent": 99, "on_the_dopant_percent": 2.6, "split_between": [{"shift_eV": -0.099, "weight_percent": 86}, {"shift_eV": 0.106, "weight_percent": 13}]}, "valence_edge": {"shift_eV": -0.07, "weight_kept_percent": 99, "on_the_dopant_percent": 1.7}, "next_valleys": [{"band": "conduction", "at": "L", "from_the_edge_when_undoped_eV": 0.225, "change_eV": 0.005}, {"band": "conduction", "at": "0.81 of the way from Γ to X", "from_the_edge_when_undoped_eV": 0.684, "change_eV": 0.013}], "free_electrons": {"with_the_dopant": {"fermi_level_above_the_conduction_edge_eV": 0.532, "fermi_level_above_the_valence_edge_eV": 1.422, "absorption_edge's_rise_eV": 0.563, "optical_mass_in_electron_masses": 0.179, "unscreened_plasma_energy_eV": 2.06}, "undoped_in_a_uniform_background": {"gap_change_eV": -0.005, "fermi_level_above_the_conduction_edge_eV": 0.54, "absorption_edge's_rise_eV": 0.568, "optical_mass_in_electron_masses": 0.174, "unscreened_plasma_energy_eV": 2.09}, "undoped_with_rigid_bands": {"fermi_level_above_the_conduction_edge_eV": 0.546, "absorption_edge's_rise_eV": 0.579, "optical_mass_in_electron_masses": 0.174, "unscreened_plasma_energy_eV": 2.08, "states_at_the_fermi_level_per_eV_cm3": 2.8e+21}}, "band_at_the_fermi_surface": {"slope_over_the_undoped_band's": 0.97, "at_each_pair_of_k_points": [0.97, 0.97, 0.98, 0.98], "with_only_the_seven_nearest_put_down_to_the_array": 0.96, "with_the_array's_own_slowing": 0.94, "weight_kept_percent": 92, "on_the_dopant_percent": 3.4, "mostly_in_its_shell": "s", "on_the_replaced_atom_when_undoped_percent": 1.6}, "scattering_potential_for_electrons_eV_ang3": 63.0}, "LAK, a meta-GGA made for gaps and bonding": {"k_mesh": "5×5×5, through Γ", "spin": "It was run without spin.", "outcome": "Each dopant gives 1 free electron to the host's conduction band, or 5.5×10²⁰ cm⁻³.", "gap_change_eV": -0.012, "conduction_edge": {"shift_eV": -0.077, "weight_kept_percent": 99, "on_the_dopant_percent": 3.1, "split_between": [{"shift_eV": -0.127, "weight_percent": 67}, {"shift_eV": 0.029, "weight_percent": 31}]}, "valence_edge": {"shift_eV": -0.065, "weight_kept_percent": 99, "on_the_dopant_percent": 1.7}, "next_valleys": [{"band": "conduction", "at": "L", "from_the_edge_when_undoped_eV": 0.126, "change_eV": 0.012}, {"band": "conduction", "at": "0.81 of the way from Γ to X", "from_the_edge_when_undoped_eV": 0.455, "change_eV": 0.028}], "free_electrons": {"with_the_dopant": {"fermi_level_above_the_conduction_edge_eV": 0.455, "fermi_level_above_the_valence_edge_eV": 1.205, "absorption_edge's_rise_eV": 0.465, "optical_mass_in_electron_masses": 0.181, "unscreened_plasma_energy_eV": 2.04}, "undoped_in_a_uniform_background": {"gap_change_eV": -0.005, "fermi_level_above_the_conduction_edge_eV": 0.462, "absorption_edge's_rise_eV": 0.479, "optical_mass_in_electron_masses": 0.176, "unscreened_plasma_energy_eV": 2.07}, "undoped_with_rigid_bands": {"fermi_level_above_the_conduction_edge_eV": 0.464, "absorption_edge's_rise_eV": 0.486, "optical_mass_in_electron_masses": 0.177, "unscreened_plasma_energy_eV": 2.07, "states_at_the_fermi_level_per_eV_cm3": 3.2e+21}}, "band_at_the_fermi_surface": {"slope_over_the_undoped_band's": 0.97, "at_each_pair_of_k_points": [0.97, 0.97, 0.98, 0.98], "with_only_the_seven_nearest_put_down_to_the_array": 0.96, "with_the_array's_own_slowing": 0.94, "weight_kept_percent": 91, "on_the_dopant_percent": 3.7, "mostly_in_its_shell": "s", "on_the_replaced_atom_when_undoped_percent": 1.6}, "scattering_potential_for_electrons_eV_ang3": 65.0}, "no_result": {"HSE06": "It wasn't run in this cell."}}, "run_times": ["PBEsol relaxation of a doped cell in VASP, 6 runs (64 atoms): 126 to 289 s each on 16 vCPUs (AMD EPYC).", "r²SCAN relaxation of a doped cell in VASP, 2 runs (64 atoms): 733 to 6,025 s each on 32 vCPUs (Intel Xeon).", "r²SCAN bands of the doped cell in VASP (64 atoms): 1,329 s on 32 vCPUs (AMD EPYC).", "r²SCAN stress of the doped cell in VASP (64 atoms): 1,398 s on 32 vCPUs (Intel Xeon).", "r²SCAN stress of the undoped cell in VASP (64 atoms): 1,330 s on 32 vCPUs (Intel Xeon).", "r²SCAN bands of the undoped cell in VASP (64 atoms): 1,510 s on 32 vCPUs (AMD EPYC).", "r²SCAN bands of the undoped cell with carriers in a uniform background in VASP (64 atoms): 1,366 s on 32 vCPUs (AMD EPYC).", "TASK bands of the doped cell in VASP (64 atoms): 1,473 s on 32 vCPUs (AMD EPYC).", "TASK bands of the undoped cell in VASP (64 atoms): 1,824 s on 32 vCPUs (AMD EPYC).", "TASK bands of the undoped cell with carriers in a uniform background in VASP (64 atoms): 2,585 s on 32 vCPUs (Intel Xeon).", "LAK bands of the doped cell in VASP (64 atoms): 1,074 s on 32 vCPUs (AMD EPYC).", "LAK bands of the undoped cell in VASP (64 atoms): 1,445 s on 32 vCPUs (Intel Xeon).", "LAK bands of the undoped cell with carriers in a uniform background in VASP (64 atoms): 1,053 s on 32 vCPUs (Intel Xeon)."]}